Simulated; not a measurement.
{"formula": "Li2MnV(PO4)2", "space_group": "P2_1/m", "property": "magnetic ordering temperature, exchange couplings and magnons", "method": {"name": "r²SCAN+U (U = 1.7 eV on Mn and 1 eV on V) fit to collinear orders' energies, with a classical Monte Carlo", "program": "The DFT code and UppASD 6.0.2", "known_error": "On oxides and fluorides with a U it was mostly too low, and came within a quarter of the measured ordering temperature for 7 of 9 in our first test but only 1 of 11 in a second, where it gave 0.1 to 2 times the measured one, and it was far too high for a ferromagnetic iodide."}, "notes": ["The couplings are from the energies of collinear orders, with the relaxed crystal held. 25 runs were made, in cells of up to 56 atoms. The k-meshes have 16 to 36 points.", "The magnons are from linear spin-wave theory without anisotropy.", "The Curie–Weiss temperature is much rougher than an ordering temperature, and can have the wrong sign where couplings compete.", "A coupling's neighbours are the number of such pairs that an atom of its first site has, on average.", "With a U the couplings and magnons may still be too strong. Classical spins order too low, which can hide that in the temperature.", "The remaining notes are on the crystal's structure and ground state.", "In our tests on oxides, the gap in r²SCAN with a U missed measured ones by 0.5 eV on average, and was about as often too wide as too narrow.", "r²SCAN+U can choose the wrong magnetic order, or give one to a crystal that really has none."], "values": {"neel_temperature_K": 26, "mean_field_temperature_K": 46, "curie_weiss_temperature_K": -50, "model_keeps_the_order": true, "magnon_bandwidth_meV": 8.1, "fastest_magnon_speed_km_per_s": 2.1, "slowest_magnon_speed_km_per_s": 0.41, "mean_spins_with_what_they_induce_μB": {"Mn": 5.0, "V": 3.0}, "chief_couplings": [{"pair": "Mn–V", "distance_Å": 3.87, "neighbours": 2, "spins": "opposed", "J_meV": -3.74}, {"pair": "Mn–V", "distance_Å": 3.89, "neighbours": 2, "spins": "opposed", "J_meV": -1.98}, {"pair": "Mn–V", "distance_Å": 5.62, "neighbours": 1, "spins": "parallel", "J_meV": -0.13}, {"pair": "Mn–V", "distance_Å": 5.62, "neighbours": 1, "spins": "parallel", "J_meV": -0.1}, {"pair": "Mn–V", "distance_Å": 5.8, "neighbours": 1, "spins": "parallel", "J_meV": 0.04}, {"pair": "Mn–V", "distance_Å": 5.81, "neighbours": 1, "spins": "parallel", "J_meV": -0.3}, {"pair": "Mn–Mn", "distance_Å": 4.71, "neighbours": 2, "spins": "parallel", "J_meV": -0.08}, {"pair": "Mn–Mn", "distance_Å": 5.54, "neighbours": 2, "spins": "opposed", "J_meV": -0.99}, {"pair": "Mn–Mn", "distance_Å": 6.06, "neighbours": 2, "spins": "parallel", "J_meV": -0.37}, {"pair": "Mn–Mn", "distance_Å": 6.51, "neighbours": 2, "spins": "opposed", "J_meV": -0.04}, {"pair": "V–V", "distance_Å": 4.71, "neighbours": 2, "spins": "parallel", "J_meV": 0.16}, {"pair": "V–V", "distance_Å": 5.55, "neighbours": 2, "spins": "opposed", "J_meV": -0.45}, {"pair": "V–V", "distance_Å": 6.06, "neighbours": 2, "spins": "parallel", "J_meV": -0.27}, {"pair": "V–V", "distance_Å": 6.5, "neighbours": 2, "spins": "opposed", "J_meV": -0.02}, {"pair": "V–V", "distance_Å": 7.14, "neighbours": 2, "spins": "opposed", "J_meV": 0.0}]}, "structure": {"cell": {"a": 4.714, "b": 6.06, "c": 10.395, "beta": 90.08}, "sites": [["Li", "2a", 0, 0, 0], ["Li", "2d", 0.5, 0, 0.5], ["Mn", "2e", 0.0262, 0.25, 0.723], ["V", "2e", 0.4774, 0.25, 0.2235], ["P", "2e", 0.5895, 0.25, 0.9118], ["P", "2e", 0.9095, 0.25, 0.4074], ["O", "2e", 0.2326, 0.25, 0.4034], ["O", "2e", 0.2666, 0.25, 0.9067], ["O", "2e", 0.7123, 0.25, 0.0494], ["O", "2e", 0.7896, 0.25, 0.5451], ["O", "4f", 0.2269, 0.548, 0.6622], ["O", "4f", 0.2765, 0.5474, 0.1578]], "relaxed_in": "r²SCAN+U (U = 1.7 eV on Mn and 1 eV on V)", "starting_structure": "a calculated one from the Materials Project"}, "ground_state": {"method": "r²SCAN+U", "program": "dft", "energy_above_hull_meV_per_atom": 7, "magnetic_order": "antiferromagnetic"}, "notes_on_the_results": {"notes": ["They are fitted to E = −Σ J e·e over pairs of unit vectors, so a positive J favours parallel spins. There are 16 couplings, out to 7.1 Å, which take in those of longer bonds. Of the couplings, 1 is too small to tell from none, and taken as none. The fit misses the energies by 0.00 meV per spin, where those energies span 13 meV per spin.", "All of one atom's couplings add up to: Mn +12.1, V +11.7 meV. In such a sum each counts as positive where it favours this order. In the model, parallel spins lie 13 meV per spin above this order, with the structure held.", "In the model this order is stable against every small turn, so no spiral, canting or other order lies lower.", "With the same couplings, quantum spins that all had one S would have mean-field and Curie–Weiss temperatures (S + 1)/S times as large as these classical ones. But the model's moments differ in size, and if the real spins do too, no such factor holds."]}, "run_times": {"this_property": ["r²SCAN+U single point, 25 runs (spin-polarised): from 7 s (28 atoms, 36 k-points) to 57 s (56 atoms, 18 k-points) on 16 vCPUs, summing to 7.1 min.", "UppASD, classical Heisenberg Monte Carlo temperature scan with the model's ground state and spin waves (4 spins and 34 couplings per cell, supercells of some thousands of spins): 27 s on 16 vCPUs (Intel Xeon).", "Together these used 2.0 vCPU-hours."]}}